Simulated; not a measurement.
{"formula": "UMn2Ge2", "space_group": "I4/mmm", "property": "altermagnetism and spin splitting", "method": {"name": "r²SCAN", "program": "dft", "known_error": "Its classing of a given order agreed with a second analysis for all 137 antiferromagnets in our tests, so it is as sure as the calculated order and structure."}, "notes": ["These values belong to the calculated collinear order, which may well not be the real one, and another order would have others.", "The values leave out spin–orbit coupling.", "The remaining notes are on the crystal's structure and ground state.", "A partly filled 5f shell has several states in r²SCAN, and a calculation can end in one that is up to 0.1 eV per atom above the lowest, with another gap and another ranking of the magnetic orders. In our tests, r²SCAN's volumes for metals with moments on uranium ran from 4% too small to 7% too large.", "The moments on uranium are the spins alone, without the orbital moment, which opposes the spin and is usually as large or larger. The real moments on uranium, and their order, may be quite different, and in many such metals they vanish.", "DFT can miss strong correlation in the 5f bands of uranium, so the real states at the Fermi level may be quite different.", "r²SCAN can give a metal moments that are too large, or that the real one lacks, and can choose the wrong order.", "r²SCAN's large moments on Mn made several metals' volumes over 5% too large in our tests."], "caution": "The crystal's structure or ground state is in some doubt; see the notes after the results.", "structure": {"cell": {"a": 4.073, "c": 11.005}, "sites": [["U", "2a", 0, 0, 0], ["Mn", "4d", 0, 0.5, 0.25], ["Ge", "4e", 0, 0, 0.3841]], "relaxed_in": "r²SCAN", "starting_structure": "a measured one from the Crystallography Open Database"}, "values": {"is_altermagnet": false, "largest_spin_moment_within_a_sphere_μB": 3.54}, "ground_state": {"method": "r²SCAN", "program": "dft", "energy_above_hull_meV_per_atom": 0, "magnetic_order": "antiferromagnetic"}, "notes_on_the_results": {"notes": ["In the calculated order, spins are opposed in all of the Mn–Mn pairs at 2.88 Å and in half of the Mn–U pairs at 3.42 Å. The real crystal's pattern can be another.", "It isn't an altermagnet, since a translation takes one spin's atoms to the other's, which makes the two spins' bands the same at every k-point. None of the orders that were searched is one.", "The remaining notes are on the crystal's structure and ground state.", "Its volume ends 7% larger than in the measured structure from which it began, which is beyond the usual error.", "In its magnetic order, a distortion strains the crystal by up to 2.0% and shifts atoms by up to 0.06 Å, which is averaged out in the structure that is given."]}}